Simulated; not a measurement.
{"step": "MoCl* → Mo* + Cl*", "face": "hexagonal MoSi₂(10-11)", "about": "Part of a network of reactions for the thermal atomic layer deposition of MoSi2 on itself. The slab was cut from the crystal at rev-vdW-DF2's lattice (a = 4.612, c = 6.600 Å), and is 6.8 Å thick, with its lowest 45% of atoms held and Si outermost. In rev-vdW-DF2 it had the lowest surface energy, by only 0.7%, of 24 endings of 6 low-index faces that aren't polar, each in its smallest cell, at chemical potentials midway between those of the film's equilibria with its two neighbouring solids. In rev-vdW-DF2's tests of this slab with Cl, CO and an adatom, a finer k-mesh than the energies' moved an energy of adsorption by up to 0.02 eV (1.5%), a wider cell (where the site was the same) by 0.02 eV (1.3%), and more held layers by 0.03 eV (2.0%), where the percentages are of those energies' mean size. The solid MoSi2 of a cycle's reactions is the usual form, against which this one's static energy is +0.028 eV an atom in rev-vdW-DF2. The film is taken to be this form of the crystal, though it may grow in another, or be amorphous.", "method": "Plane-wave PAW DFT in our DFT code. rev-vdW-DF2 made the structures and vibrations, from starts that learned potentials proposed, and r²SCAN+rVV10, optB88-vdW and RPBE are single points on those structures. optB88-vdW is close kin to rev-vdW-DF2, so their agreement shows little, and RPBE has no dispersion, so it binds large fragments too weakly. A star marks what is adsorbed. Each fragment is alone in its cell on a clean face, where a film that grows is crowded and rough. Energies are electronic, with no zero-point energy unless they say so. The slab is Mo18Si42, with its lowest 27 atoms held, in a cell of 1.07 nm² by 22.5 Å, with a dipole correction. Its k-mesh is 2×2 shifted for structures and 3×3 for energies, which are extrapolated from a Gaussian smearing of 0.2 eV. Each energy had a search for lower electronic states. rev-vdW-DF2's also tested for a magnet, and the other methods have spin only where it found one. Wavenumbers are with the slab held still, so by the reduced mass the stretch of a bond to one of its atoms is too low, by up to about half where that atom is much the lighter. Reactants and products are each at their lowest found, and apart, from runs that aren't among those timed here. Atoms count as bonded within 1.22 times the sum of their covalent radii plus 0.1 Å, and hollows of different stacking aren't told apart.", "search": "The learned potential PET-MAD began 18 scans and 40 guesses with the bonds half made, and refined the lowest, which it also tried at 24 other places. Another learned potential climbed from 32 copies of the lowest tops. DFT tried 4 of the lowest paths, and a lower one may exist. Moves between sites and conformers are taken to be faster than the step. One calculator jumped between all these structures, which is the likely cause of any warning on its trajectory's energy.", "known_errors": ["Against 15 barriers of small molecules on Ru, Rh, Ir and NiAl, derived from measurements (three are those of functionals that match molecular beams, one of them RPBE), the mean absolute error was 0.41 eV (46% of the mean size) in rev-vdW-DF2, 0.50 (55%) in r²SCAN+rVV10, 0.35 (39%) in optB88-vdW and 0.16 (18%) in RPBE. On average rev-vdW-DF2 put the 7 from the gas 0.56 eV (77%) too low, the 5 splittings on the surface 0.29 eV (31%) too low and the 3 recombinations 0.28 eV (22%) too high. In rev-vdW-DF2, 29 differences between them of over 0.2 eV (0.87 on average) were 58% off, and 86% had the right sign. So rev-vdW-DF2 missed our pass mark (0.2 eV and 25%, with differences under 50% off and 85% right in sign). RPBE met it. Trends between faces are barely tested. No measured case had a halogen, a precursor or a large ligand, or was on Mo or a silicide.", "In all 26 whole reactions that were checked against tabulated enthalpies (of metal halides, carbonyls and RuO₄), all four methods put the way from the gaseous precursor to the film too far uphill, by a mean 1.6 to 1.9 eV a molecule (47% to 57% of the mean size). Their spread doesn't show this error, and how it's shared among the steps is unknown.", "A random 162 steps were searched again on PET-MAD alone, about three times as hard and from another seed. In rev-vdW-DF2 its top was over 0.1 eV lower (about 14% of a typical barrier) in 24, and that much higher in 11. Only 10 of the lower ones were converged saddles that lead to the products, and those were at most 0.5 eV lower.", "As a test of the program alone, VASP made r²SCAN+rVV10 single points on the same structures for 1099 steps of smaller fragments without spin. Its barriers differed from our DFT code's by a mean 0.004 eV (0.6% of their mean size), and by at most 0.03."], "outcome": "The top is a saddle that was converged on DFT's forces, with a negative curvature along its mode. DFT relaxations from its two sides gave the structures before and after it. Those could stop at 0.05 eV/Å, so either may be a shelf and no true minimum.", "top_above_the_reactants_eV": {"rev-vdW-DF2": 1.31, "r²SCAN+rVV10": 1.35, "optB88-vdW": 1.32, "RPBE": 1.33, "range": "0.04 eV, 3% of their mean size (0.04 eV without RPBE)"}, "reaction_energy_eV": {"rev-vdW-DF2": 0.74, "r²SCAN+rVV10": 0.94, "optB88-vdW": 0.71, "RPBE": 1.01, "range": "0.30 eV, 35% of their mean size (0.23 eV without RPBE)", "signs": "agree"}, "rates": {"about": "By transition-state theory, at kT/h over the highest in free energy of the top and the two sides, with no tunnelling, diffusion or count of equivalent paths. Where two fragments meet, a constant is per site, and is to be multiplied by both coverages. The adsorbate's atoms vibrate harmonically on a rigid slab, with imaginary modes and those under 50 cm⁻¹ raised to that, which understates the entropy of what is loosely bound.", "°C": [200, 300, 400], "forward": {"rev-vdW-DF2_zero_point_change_to_the_top_eV": -0.01, "rev-vdW-DF2_prefactor_over_the_top_at_300_°C_per_s": "2.3e+12", "log10_rate_constant_per_s": {"rev-vdW-DF2": [-1.5, 0.9, 2.7], "r²SCAN+rVV10": [-1.9, 0.6, 2.3], "optB88-vdW": [-1.5, 0.9, 2.6], "RPBE": [-1.6, 0.8, 2.6], "range": [0.4, 0.3, 0.4], "range_without_RPBE": [0.4, 0.3, 0.4]}}, "backward": {"rev-vdW-DF2_zero_point_change_to_the_top_eV": -0.01, "rev-vdW-DF2_prefactor_over_the_top_at_300_°C_per_s": "5.1e+12", "log10_rate_constant_per_s": {"rev-vdW-DF2": [6.7, 7.8, 8.5], "r²SCAN+rVV10": [8.4, 9.1, 9.7], "optB88-vdW": [6.3, 7.5, 8.3], "RPBE": [9.5, 10.0, 10.4], "range": [3.2, 2.5, 2.1], "range_without_RPBE": [2.1, 1.6, 1.4]}}}, "in_rev-vdW-DF2": {"apart": {"MoCl*": "Mo to 2 Mo and 3 Si", "Mo*": "Mo to 2 Mo and 4 Si", "Cl*": "Cl to 1 Mo and 1 Si"}, "along_the_path": {"before": {"eV_against_the_top_on_the_structures_mesh": -1.31, "parting_Mo1–Cl2_Å": 2.27, "bonded": "Mo to 2 Mo and 3 Si"}, "top": {"eV_against_the_top_on_the_structures_mesh": 0.0, "parting_Mo1–Cl2_Å": 2.89, "bonded": "Mo to 2 Mo and 3 Si; Cl to 1 Si"}, "after": {"eV_against_the_top_on_the_structures_mesh": -0.1, "parting_Mo1–Cl2_Å": 3.73, "bonded": "Mo to 2 Mo and 4 Si; Cl to 1 Si"}}, "at_the_top": {"bonds_to_the_slab_Å": {"Mo1–Si(s)": [2.33, 2.33, 2.38], "Mo1–Mo(s)": [2.69, 3.35], "Cl2–Si(s)": [2.23]}, "own_bonds_Å": {"Mo1–Cl2": 2.89}, "bader_charge_e": -0.63, "bader_charges_e": {"Mo1": 0.04, "Cl2": -0.67}, "work_function_eV": {"clean": 5.07, "with_it": 4.87}, "d_band_centre_of_the_bonded_atoms_when_clean_eV": -0.2, "largest_move_of_a_slab_atom_Å": 0.43, "wavenumbers_cm-1": "33i 54 146 197 224 247", "structure_Å": "Mo1 0.00 0.00 0.70; Cl2 -2.34 -0.28 2.38; Mo(s) -1.06 -1.06 -2.29; Mo(s) 1.83 -0.62 -1.17; Si(s) -0.07 1.18 -1.31; Si(s) -2.32 -0.01 0.17; Si(s) -0.32 -2.21 0.05"}}, "run_times": ["a search for a fragment's poses with the learned potential PET-MAD (62 atoms): 90 s on 16 vCPUs (AMD EPYC).", "a search for a step's saddles with the learned potential PET-MAD (62 atoms): 660 s on 16 vCPUs (AMD EPYC).", "rev-vdW-DF2 search for a saddle and its ends in our DFT code, with the learned potential PET-MAD choosing the steps, 2 runs (62 atoms): 292 to 508 s each on 16 vCPUs (AMD EPYC, Intel Xeon).", "rev-vdW-DF2 relaxation of a slab in our DFT code (60 atoms): 35 s on 16 vCPUs (Intel Xeon).", "rev-vdW-DF2 single point on a slab in our DFT code, with a search for lower electronic states, 3 runs (60 to 62 atoms): 17 to 232 s each on 16 vCPUs (AMD EPYC, Intel Xeon).", "r²SCAN+rVV10 single point on a slab in our DFT code, with a search for lower electronic states, 2 runs (60 to 62 atoms): 61 to 166 s each on 16 vCPUs (AMD EPYC, Intel Xeon).", "optB88-vdW single point on a slab in our DFT code, with a search for lower electronic states, 2 runs (60 to 62 atoms): 22 to 101 s each on 16 vCPUs (AMD EPYC, Intel Xeon).", "RPBE single point on a slab in our DFT code, with a search for lower electronic states, 2 runs (60 to 62 atoms): 18 to 34 s each on 16 vCPUs (AMD EPYC, Intel Xeon).", "searches for saddles and their ends with a learned potential, and not DFT (62 atoms): 27 s on one shared H100.", "rev-vdW-DF2 force constants of an adsorbate by finite differences in our DFT code (62 atoms): 112 s on 16 vCPUs (AMD EPYC)."]}